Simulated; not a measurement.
{"formula": "Ca3Zn4Sn2", "space_group": "C2/m", "property": "Mössbauer parameters", "of": {"nucleus": "119Sn"}, "method": {"name": "r²SCAN", "program": "dft", "known_error": "In our tests its isomer shifts missed 27 measured ones by 0.12 mm/s on average, and its splittings were typically a quarter off, and too large for tin(II)."}, "notes": ["The parameters are for atoms at rest. Velocities are for the γ ray of 23.87 keV. The splitting has the sign of eQVzz, for the excited level's tabulated quadrupole moment Q of −132 mb (Stone, IAEA, INDC(NDS)-0833, 2021).", "The isomer shift is against CaSnO₃ or SnO₂, from the density at the nucleus by a straight line that is fitted to the measured shifts of 27 sites. How well it ranks similar crystals hasn't been tested.", "Spin–orbit coupling is left out, which can move the gradients at and beside Sn. In our tests it moved some heavy elements' by next to nothing, and Bi's in Bi₂Se₃ by over half."], "values": {"sites": {"Sn": {"isomer_shift_mm_per_s": 1.82, "quadrupole_splitting_mm_per_s": -0.34, "Vzz_1e21_V_per_m2": 4.04, "asymmetry": 0.25, "Vzz_axis": "at 88° to its shortest bond (to Zn)"}}}, "structure": {"cell": {"a": 10.984, "b": 4.55, "c": 8.902, "beta": 110.42}, "sites": [["Ca", "2a", 0, 0, 0], ["Ca", "4i", 0.3336, 0, 0.3299], ["Zn", "4i", 0.0606, 0, 0.4052], ["Zn", "4i", 0.2816, 0, 0.961], ["Sn", "4i", 0.3899, 0, 0.726]], "relaxed_in": "r²SCAN", "starting_structure": "a guess, made by putting other elements into a known structure and scaling its cell"}, "ground_state": {"method": "r²SCAN", "program": "dft", "energy_above_hull_meV_per_atom": 27, "magnetic_order": "none"}, "notes_on_the_results": {"notes": ["By Löwdin's projections, Sn's valence shell holds 1.52 s and 3.84 p electrons, of which the p orbital along the axis of Vzz holds 1.28 electrons, and the two across it 1.28 each on average. These counts move charge from anions to cations, so they compare only between sites with like neighbours, and to about 0.03 electron. In our tests an imbalance of under 0.2 electron followed the gradient poorly. In a few test crystals an s electron was worth about +3.6 mm/s of shift, and a p electron −0.4."]}, "run_times": {"this_property": ["r²SCAN single point with electric field gradients, 2 runs (9 atoms): 21 s (960 k-points) and 52 s (1,920 k-points) on 16 vCPUs (Intel Xeon).", "r²SCAN single point (9 atoms, 480 k-points): 13 s on 16 vCPUs (AMD EPYC).", "Together these used 23 vCPU-minutes."]}}